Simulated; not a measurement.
{"formula": "TiMnPd2", "space_group": "I4/mmm", "property": "optical response and colour of a metal", "method": {"name": "r²SCAN", "program": "dft", "known_error": "In our tests on 21 metals, its reflectance near 633 nm missed the measured one by 4 percentage points in the median, but by 19 to 28 in copper, TiN and AuAl₂, and in an earlier test by 38 in VN."}, "notes": ["The spectrum is that of independent particles, without local fields or spin–orbit coupling. The free electrons' damping isn't calculated, but taken as 0.1 eV. The transitions between bands are smeared by 0.1 eV, and their lifetimes, which would smooth peaks and dips, are left out.", "A reflectance is a flat surface's at normal incidence, and the colour is that of its mirror reflection in daylight. They and ε are means over polarisations. The film is free-standing and has that mean ε, and the sunlight is AM1.5G. The sphere is far smaller than the wavelength, and a value for a range is a mean over photon energy.", "These are the figures of the magnetic order that is given, and can change much with that order. The plasma energy and colour can be far off if the moments are false.", "The lowest plasmon is taken as the first energy at which ε₁ rises through zero with an ε₂ under 2, or under 5 if that zero is sharp. The strongest peak of energy loss can lie far higher. Over 8 eV ε₁ often grazes zero, so the plasmon can be many eV wide, and another zero could have counted. Its energy hasn't been tested against measurement.", "The remaining notes are on the crystal's structure and ground state.", "r²SCAN can give a metal moments that are too large, or that the real one lacks, and can choose the wrong order."], "structure": {"cell": {"a": 4.001, "c": 7.507}, "sites": [["Ti", "2a", 0, 0, 0], ["Mn", "2b", 0, 0, 0.5], ["Pd", "4d", 0, 0.5, 0.25]], "relaxed_in": "r²SCAN", "starting_structure": "a calculated one from the Alexandria database"}, "values": {"unscreened_plasma_energy_of_free_electrons_eV": 2.09, "least_unscreened_plasma_energy_over_polarisations_eV": 1.89, "polarisation_of_plasmon_and_onset": "across c", "lowest_plasmon_eV": 9.92, "interband_onset_eV": null, "reflectance_percent": {"450 nm": 52, "550 nm": 53, "633 nm": 51, "650 nm": 51}, "permittivity_at_633_nm": {"ε1": 5.2, "ε2": 21}, "interband_ε2": {"0.5 eV": 75, "0.75 eV": 54, "1 eV": 41, "1.25 eV": 40, "1.5 eV": 26, "2 eV": 21, "3 eV": 18, "5 eV": 8.3}, "colour_CIELAB": {"L*": 78, "a*": -2, "b*": 1, "C*": 2}, "sunlight_absorbed_by_an_opaque_piece_percent": 43, "daylight_through_a_10_nm_film_percent": 20, "width_of_hyperbolic_range_eV": 0.0, "absorption_of_a_small_sphere_in_water_um2_per_um3": {"400 to 700 nm": 12, "700 to 1350 nm": 4.8}, "mean_interband_ε2_from_800_to_2500_nm": 45}, "ground_state": {"method": "r²SCAN", "program": "dft", "energy_above_hull_meV_per_atom": 18, "magnetic_order": "antiferromagnetic"}, "notes_on_the_results": {"notes": ["The free electrons' plasma energy is 2.09 eV (2.2 across c and 1.9 along c). The plasmon is given for light polarised across c, where the crystal conducts best. That polarisation's ε₁ first rises through zero at 0.16 eV, but with an ε₂ of 238 that is too damped to count as a plasmon. The lowest zero that is sharp, or has little loss, is the plasmon at 9.92 eV.", "For light polarised across c, the ε₂ of the transitions between bands is already over 1 at 0.3 eV, the lowest energy that is looked at, so no onset is given. A clear window, in which it stays under 1 just above the plasmon, is looked for only where the plasmon lies under 5 eV.", "The absorption of a small sphere of it in water has no strong, clear peak between 0.5 and 5 eV, but rises to 64 μm² per μm³ by 5 eV. The sphere's plasmon needs ε₁ near −3.5 and a small ε₂.", "From 2.89 eV to 4.07 eV, ε₁ is negative for one polarisation and positive for another, and that is the widest of several such stretches. But to count as hyperbolic it has to be larger in size than ε₂ in both, and no such range is 0.05 eV wide. Within that stretch it comes nearest at 3.84 eV, where ε is −3.7 + 15i across c and 4.2 + 17i along c."]}, "run_times": {"this_property": ["r²SCAN single point with independent-particle optics (8 atoms, 720 k-points, 180-point k-mesh for the optics, 142 bands, k·p interpolation between the k-points, spin-polarised): 2.3 min on 4 vCPUs (AMD EPYC)."]}}